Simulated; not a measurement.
{"formula": "Cu4TiTe4", "space_group": "I-42m", "property": "refractive index and optical absorption", "method": {"name": "r²SCAN by independent particles, moved to HSE06's gap, without excitons, local fields, phonons or spin–orbit coupling", "program": "dft", "known_error": "In our tests on 54 crystals with direct gaps over 1.2 eV, it missed the refractive index measured below the gap by 3% on average, while Abbe numbers were about a quarter too high, and absorption near the edge was often only half the measured."}, "notes": ["If p, d or f levels of Te form a band edge, spin–orbit coupling mixes them, which can brighten a weak or forbidden transition, though not one that parity forbids.", "The onsets share the error of HSE06's gap. In our tests on nine compounds of Cu with an early transition metal, HSE06 was usually too wide, by 0.3 eV on average, and in two such oxides of Ag it was within 0.25.", "Coordinates of k are in the reciprocal axes of the conventional cell.", "The remaining notes are on the crystal's structure and ground state.", "r²SCAN puts Cu's and Ag's filled d levels too high, so such a compound's gap is typically 0.6 to 1.1 eV too narrow, and can close."], "caution": "Some of these results are doubtful; see the notes after them.", "structure": {"cell": {"a": 5.959, "c": 12.052}, "sites": [["Cu", "4c", 0, 0.5, 0], ["Cu", "4e", 0, 0, 0.2367], ["Ti", "2a", 0, 0, 0], ["Te", "8i", 0.2426, 0.2426, 0.3745]], "relaxed_in": "r²SCAN", "starting_structure": "a calculated one, made by putting other elements into a structure from the Materials Project or the Crystallography Open Database and relaxing it with the learned potential PET-OMat"}, "values": {"refractive_index_at_long_wavelengths": 3.33, "electronic_permittivity": 11.1, "refractive_index_at_589_nm": 5.07, "refractive_index_at_589_nm_by_polarisation": {"across c": 5.19, "along c": 4.84}, "birefringence_at_long_wavelengths": 0.046, "birefringence_at_589_nm": 0.353, "abbe_number": null, "onset_of_direct_absorption_at_1_per_μm_eV": 1.91, "onset_above_band_gap_eV": 0.35, "onset_of_direct_absorption_at_10_per_μm_eV": 1.99, "direct_absorption_at_589_nm_per_μm": 19, "efficiency_of_an_ideal_solar_cell_0.5_μm_thick_by_direct_absorption_percent": 19.8}, "ground_state": {"method": "r²SCAN", "program": "dft", "energy_above_hull_meV_per_atom": 0, "magnetic_order": "none"}, "notes_on_the_results": {"notes": ["Every transition is moved up by 0.53 eV, which makes the least direct gap 1.84 eV, as in HSE06. The band gap in HSE06 is 1.57 eV, and without phonons nothing is absorbed between the two.", "The transition across r²SCAN's least direct gap, at a point near k = (0.43, 0.43, 0), is weak: its Kane energy 2|p|²/m is 0.09 eV, as a mean over polarisations (0.13 across c and 0.00 along c). The first transition at that point whose mean Kane energy is 1 eV or more lies 1.46 eV higher.", "Up to 9 eV, the mean ε₂, smoothed by 0.1 eV, has peaks of 19 at 2.4 eV, 12 at 5.7 eV and 7.7 at 8.0 eV.", "Light of 589 nm lies above the direct gap, so the index there is the real part of a complex one, which we haven't tested and which can change fast with the wavelength. The mean index doesn't rise from 656 nm to 486, where it is 4.54 and 3.87, so it has no Abbe number.", "Sunlight (AM1.5G) offers 26.6 mA/cm² above the band gap of 1.57 eV, of which a film 500 nm thick on a mirror, with no reflection at its front, absorbs 17.1 by direct transitions. With only the radiative loss of a perfect absorber with that gap, a film's efficiency would be 19.8%.", "Spin–orbit coupling, which is left out, narrows the least direct gap by 0.11 eV, and may move the onsets by as much."]}, "run_times": {"this_property": ["HSE06 single point with band energies (9 atoms, 75 k-points, bands at 10 k-points): 82 s on 16 vCPUs (AMD EPYC).", "r²SCAN single point with independent-particle optics, 2 runs (9 atoms, 75 k-points): 18 s (1 k-point for the optics, 19 empty bands) and 2.0 min (45 empty bands, k·p interpolation between the k-points) on 4 vCPUs (AMD EPYC).", "Together these used 31 vCPU-minutes."]}}